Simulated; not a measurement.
{"formula": "NH4B3O5", "space_group": "C2/c", "property": "electric field gradients and quadrupole couplings", "method": {"name": "r²SCAN", "program": "dft", "known_error": "In our tests on 74 crystals, 83 quadrupole couplings of various elements lay typically 10% from the measured ones, and within 25% four times in five, though small ones can be far off."}, "notes": ["The gradients are for atoms at rest. Vzz is the tensor's principal value of largest size. A coupling is the size of eQVzz/h, for the isotope's tabulated quadrupole moment Q (Stone, IAEA, INDC(NDS)-0833, 2021). A site's number counts its element's sites in the structure's order.", "Our tests had no ²H, and no ¹⁴N in a molecule. Where water or a CH₃, NH₃ or NH₄ group turns, a measured coupling is an average, and can be far smaller.", "The remaining notes are on the crystal's structure and ground state.", "The gap in r²SCAN is typically 20 to 30% too narrow, by our tests."], "values": {"sites": {"N": {"Vzz_1e21_V_per_m2": 0.97, "asymmetry": 0.63, "isotope": "14N", "quadrupole_coupling_size_MHz": 0.478, "highest_NQR_line_MHz": 0.434}, "H1": {"Vzz_1e21_V_per_m2": 2.56, "asymmetry": 0.02, "isotope": "2H", "quadrupole_coupling_size_MHz": 0.177, "highest_NQR_line_MHz": 0.133}, "H2": {"Vzz_1e21_V_per_m2": 3.25, "asymmetry": 0.04, "isotope": "2H", "quadrupole_coupling_size_MHz": 0.224, "highest_NQR_line_MHz": 0.171}, "H3": {"Vzz_1e21_V_per_m2": 2.62, "asymmetry": 0.03, "isotope": "2H", "quadrupole_coupling_size_MHz": 0.181, "highest_NQR_line_MHz": 0.137}, "H4": {"Vzz_1e21_V_per_m2": 2.69, "asymmetry": 0.01, "isotope": "2H", "quadrupole_coupling_size_MHz": 0.186, "highest_NQR_line_MHz": 0.14}, "B1": {"Vzz_1e21_V_per_m2": 0.77, "asymmetry": 0.74, "Vzz_axis": "at 86° to its shortest bond (to O)", "isotope": "11B", "quadrupole_coupling_size_MHz": 0.758, "highest_NQR_line_MHz": 0.413}, "B2": {"Vzz_1e21_V_per_m2": 2.56, "asymmetry": 0.16, "Vzz_axis": "at 88° to its shortest bond (to O)", "isotope": "11B", "quadrupole_coupling_size_MHz": 2.52, "highest_NQR_line_MHz": 1.26}, "B3": {"Vzz_1e21_V_per_m2": 0.61, "asymmetry": 0.41, "Vzz_axis": "towards a neighbouring O", "isotope": "11B", "quadrupole_coupling_size_MHz": 0.602, "highest_NQR_line_MHz": 0.309}, "O1": {"Vzz_1e21_V_per_m2": -12.1, "asymmetry": 0.21, "isotope": "17O", "quadrupole_coupling_size_MHz": 7.48, "highest_NQR_line_MHz": 2.22}, "O2": {"Vzz_1e21_V_per_m2": 8.51, "asymmetry": 0.1, "isotope": "17O", "quadrupole_coupling_size_MHz": 5.27, "highest_NQR_line_MHz": 1.58}, "O3": {"Vzz_1e21_V_per_m2": 9.18, "asymmetry": 0.67, "isotope": "17O", "quadrupole_coupling_size_MHz": 5.68, "highest_NQR_line_MHz": 1.59}, "O4": {"Vzz_1e21_V_per_m2": 9.36, "asymmetry": 0.46, "isotope": "17O", "quadrupole_coupling_size_MHz": 5.79, "highest_NQR_line_MHz": 1.67}, "O5": {"Vzz_1e21_V_per_m2": 8.38, "asymmetry": 0.45, "isotope": "17O", "quadrupole_coupling_size_MHz": 5.19, "highest_NQR_line_MHz": 1.5}}}, "structure": {"cell": {"a": 9.799, "b": 8.806, "c": 9.233, "beta": 103.15}, "sites": [["N", "8f", 0.0842, 0.153, 0.4495], ["H", "8f", 0.0057, 0.1847, 0.5017], ["H", "8f", 0.0607, 0.0632, 0.3785], ["H", "8f", 0.1082, 0.246, 0.3913], ["H", "8f", 0.1744, 0.123, 0.5261], ["B", "8f", 0.0727, 0.4603, 0.9326], ["B", "8f", 0.1777, 0.2463, 0.8192], ["B", "8f", 0.2028, 0.4976, 0.2317], ["O", "8f", 0.0818, 0.492, 0.0956], ["O", "8f", 0.0897, 0.3005, 0.9052], ["O", "8f", 0.1548, 0.4443, 0.3614], ["O", "8f", 0.1847, 0.0926, 0.8024], ["O", "8f", 0.25, 0.1552, 0.2483]], "relaxed_in": "r²SCAN", "starting_structure": "a calculated one from the Materials Project"}, "ground_state": {"method": "r²SCAN", "program": "dft", "energy_above_hull_meV_per_atom": 0, "magnetic_order": "none"}, "notes_on_the_results": {"notes": ["By Löwdin's projections, B1's p orbital along the axis of Vzz holds 0.56 electrons, and the two across it 0.59 each on average; B2's p orbital along the axis of Vzz holds 0.52 electrons, and the two across it 0.62 each on average; B3's p orbital along the axis of Vzz holds 0.58 electrons, and the two across it 0.58 each on average. These counts move charge from anions to cations, so they compare only between sites with like neighbours, and to about 0.03 electron. In our tests an imbalance of under 0.2 electron followed the gradient poorly."]}, "run_times": {"this_property": ["r²SCAN single point with electric field gradients (52 atoms, 128 k-points): 11 s on 16 vCPUs (Intel Xeon).", "r²SCAN single point (52 atoms, 128 k-points): 18 s on 16 vCPUs (AMD EPYC).", "Together these used 7.7 vCPU-minutes."]}}